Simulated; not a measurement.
{"formula": "Ba3MgSb2O9", "space_group": "P6_3/mmc", "property": "point defect", "of": {"defect": "Ba vacancy", "site": ["Ba", "4f", "1/3", "2/3", 0.0891]}, "method": {"name": "r²SCAN supercell at one k-point, searched from several starting structures in PBEsol, corrected for its size, and set against HSE06's band edges", "program": "VASP 6.6.1, with our DFT code for the band edges and the permittivity, and pydefect 0.10.1 for the correction", "known_error": "This sort of defect wasn't checked systematically, but donors' levels deeper than 0.1 eV were 0.4 eV from measured ones on average, and anion vacancies' 0.6 eV, and localised holes were up to 0.8 eV too deep; formation energies were 0.5 eV off for Schottky and Frenkel pairs, nearly all in halides, and a like calculation of neutral oxygen vacancies was 0.8 eV off."}, "notes": ["At a charge of 0 or above, the vacancy's holes can bond the anions around it in many ways. So further starting structures brought those anions together, or moved one towards the empty site. The most promising new structures, if any, were also relaxed in r²SCAN, and count where it finds them clearly lower. A still lower one isn't ruled out.", "The remaining notes are on the crystal's structure and ground state.", "The gap in r²SCAN is typically 20 to 30% too narrow, by our tests."], "caution": "Some of these results are doubtful; see the notes after them.", "values": {"host_band_gap_eV": 4.82, "stable_charges": null, "transition_levels": [{"charges": "0/-1", "above_valence_band_eV": null, "below_conduction_band_eV": null}, {"charges": "-1/-2", "above_valence_band_eV": 1.14, "below_conduction_band_eV": 3.68, "kind": "hole localised at the defect"}], "formation_energy_with_fermi_level_at_valence_band_top_eV": {"+2": 4.48, "0": null, "-1": 5.09, "-2": 6.23}, "formation_energy_with_fermi_level_in_mid_gap_eV": 1.42, "growth_for_these_energies": {"favours_the_defect": "most", "chemical_potentials_from_elements_at_0_K_eV": {"Ba": -5.59}, "in_equilibrium_with": ["O₂ gas at 1000 K and 1 bar", "solid MgO from the Materials Project", "solid BaSb₂O₆ from the Materials Project"]}, "opposite_growth": {"chemical_potentials_from_elements_at_0_K_eV": {"Ba": -2.69}, "in_equilibrium_with": ["solid MgO from the Materials Project", "solid BaO from the Materials Project", "solid Ba₃Sb₂O₆ from the Materials Project"], "adds_to_formation_energy_eV": 2.9}, "unpaired_electrons": {"-1": 1, "-2": 0}, "capture_of_a_carrier": {"charge_before": -1, "captures": "electron", "zero_phonon_line_eV": 3.68, "relaxation_energy_eV": 1.21, "mean_phonon_energy_meV": 50, "huang_rhys_factor": 24.5, "classical_barrier_to_nonradiative_capture_eV": 1.25, "emission_peak_if_radiative_eV": 2.46, "emission_width_at_300_K_eV": 0.67}}, "structure": {"cell": {"a": 5.859, "c": 14.459}, "sites": [["Ba", "2b", 0, 0, 0.25], ["Ba", "4f", "1/3", "2/3", 0.0891], ["Mg", "2a", 0, 0, 0], ["Sb", "4f", "1/3", "2/3", 0.6512], ["O", "6h", 0.5185, 0.037, 0.25], ["O", "12k", 0.1692, 0.3384, 0.5837]], "relaxed_in": "r²SCAN", "starting_structure": "a measured one from the Crystallography Open Database"}, "ground_state": {"method": "r²SCAN", "program": "our DFT code", "energy_above_hull_meV_per_atom": 0, "magnetic_order": "none"}, "notes_on_the_results": {"notes": ["Charges from +2 to −2 were calculated, in a supercell of 90 atoms whose images lie 10.1 Å apart. There, at one mean-value k-point, away from Γ, VASP relaxed 31 defect structures with PBEsol, and then, with r²SCAN, the best at each charge that the defect held. A relaxation stops, often at its first step in the second functional, once it is predicted to gain under 4 meV more in the first or 8 meV in the second, and that gain is counted. One that runs out of steps may have up to 50 meV left. The size correction (after Kumagai and Oba) uses a static permittivity of 16 to 20 by axis. Of two sites it is on the one that is lowest at a charge of −2, by 0.20 eV in PBEsol. Its other charges were started only there, and on another site its levels may differ.", "Aligned by the mean electrostatic potential, HSE06's valence-band top lies 0.83 eV below r²SCAN's, and its conduction-band bottom 0.29 eV above r²SCAN's, whose gap is 3.70 eV with the supercell's settings. These values leave out spin–orbit coupling, which hardly changes the ground state's gap. Unless it is said below, a deep level stays put while those edges move, so its depth changes by that edge's shift.", "The level (0/−1) isn't given: a further hole may well be held like the one before it, but this method can't show how deeply. At the level (−1/−2) the hole is localised on a pair of O that were 2.83 Å apart. Its energy is taken from the orbital that it empties, in the distorted cell with that orbital filled, since r²SCAN would spread it out, and moves with the valence-band top from r²SCAN to HSE06.", "At a charge of −2, its 12 nearest O (at first 2.93 to 3.00 Å away) move about 0.1 Å outwards, and its 4 nearest Sb (at first 3.47 to 3.50 Å away) move about 0.05 Å inwards. At a charge of +2, one O atom nearby moves 2.4 Å towards the site, and then has 1 O at 1.47 Å, while one other O atom moves 1.3 Å, and 3 atoms have between them formed 2 O–O bonds of 1.48 Å. At a charge of −1 the defect has the localised hole. It is shared by two O, which close from 2.83 to 2.54 Å and hold 49% and 39% of its orbital.", "At a charge of 0 it or the atoms near it can rearrange, but the best such structure that was found misses being stable by 0.47 eV where it comes nearest: one O atom nearby moves 1.6 Å towards the site, and then has 1 O at 1.57 Å.", "At a charge of −1 the defect can capture an electron from the conduction-band bottom, which frees 3.68 eV. The atoms then move, by 3.4 amu^½ Å in mass-weighted distance, and give 1.21 eV to phonons, so the emission peaks at 2.46 eV. Of that relaxation, 0.36 eV is the correction for the cell's size, mostly for the ions' polarisation beyond it. The motion and its forces are only those within the cell. By the forces that set off that motion, the phonons' mean energy is 50 meV, and so the Huang–Rhys factor is 25. That makes the band 0.58 eV wide at half its height in the cold, and 0.67 eV at 300 K. The two states' parabolas cross 1.3 eV up, which is the classical barrier to capture without light. Any error in HSE06's gap passes into these energies. Stiff modes rule the phonons' mean energy, so the Huang–Rhys factor is a lower bound. The electron is taken from its band's edge, though by this method it first traps itself in this crystal, by 0.42 eV, which would lower the zero-phonon line by as much. In our tests in GaN, this method's emission peaks were 0.15 to 0.9 eV too low.", "These further numbers aren't settled. By r²SCAN's own states, at +2, +1, 0, −1 and −2, without the trapped one, (+2/−2) lies 0.44 eV above the valence-band top, and the metastable (0/−1) lies 0.64 eV above the valence-band top. A carrier in a wide orbital is counted from its band edge there, and moves with it from r²SCAN to HSE06. The energy of so spread a hole depends on the cell. At its one k-point, the perfect crystal's highest filled level lies 0.12 eV below the valence-band top.", "By this method a hole also traps itself in the perfect crystal, by 0.45 eV, so no more than the rest of its depth binds it to the defect. Whether a charge more positive than 0 is stable isn't known, since that turns on an energy that this method can't give.", "These numbers aren't settled, and are only for information. The charges that came out stable are +2, −1 and −2. With the Fermi level at the valence-band top, the formation energy came out at 4.99 eV at a charge of +1 and 5.03 eV or less at 0. A bound isn't a run's energy, but that of the next charge with a weakly bound carrier added. Counted from the valence-band top, the runs put the level (+2/−1) at 0.20 eV.", "O₂ is taken as no richer than at 1000 K and 1 bar, and all else is at 0 K. With the Fermi level less than 1.70 eV below the conduction-band bottom its energy is below zero, so it would form until it had pushed the Fermi level back.", "Only the nearest neighbours are listed, so longer bonds may be left out. HSE06 often makes so wide a gap too narrow, by a few tenths of an eV or, in the widest, by over 2 eV, so levels may lie further from one edge or both than is given, and one just inside the true gap may be missed. The edges' error also passes into the formation energies of charged states, and of those with a shallow or localised carrier."]}, "run_times": {"this_property": ["Our DFT code, HSE06 single point with band energies (30 atoms, 32 k-points, bands at 1 k-point): 1.9 min on 16 vCPUs (AMD EPYC).", "Our DFT code, r²SCAN single point with band energies (30 atoms, 50 k-points, bands at 4 k-points): 24 s on 4 vCPUs (AMD EPYC).", "Our DFT code, r²SCAN DFPT Γ-point phonons, permittivity and Born charges with their ground state (30 atoms, 32 k-points, further k-points of its own for the field's response): 2.5 min on 16 vCPUs (Intel Xeon).", "pydefect, finite-size charge corrections, 34 runs: 2 to 6 s each on 4 vCPUs (AMD EPYC), summing to 1.8 min.", "Its runs, timed or not, include those on the perfect crystal, and any on an element, but not those behind its hull of competing phases."]}}